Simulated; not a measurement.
{"formula": "Pd3PtZn6", "space_group": "P2_1/m", "property": "Bader charges", "method": {"name": "r²SCAN, with Bader's analysis of the density", "program": "our DFT code", "known_error": "In our tests on over 100 crystals, our DFT code's and VASP's mean charges of an element differed by 0.01 e in the median, and by about 0.3 e at most, in perchlorates, where our DFT code's match a calculation with all the electrons."}, "notes": ["Sites are numbered by element in the order of the structure's list, and are given only where an element's atoms differ by 0.05 e or more.", "A Bader charge is not an oxidation state: in a salt it's usually smaller, and in an alloy it also counts how the atoms share the space.", "Our own script averages the atoms' charges, and gives any maximum of the density on a bond between two like atoms of a non-metal or metalloid to those atoms.", "Electrons between the atoms, as in an electride, count as an atom's unless the density has a maximum there.", "The values leave out spin–orbit coupling."], "values": {"mean_charges_e": {"Pd": -0.52, "Pt": -0.85, "Zn": 0.4}, "charges_of_unlike_sites_e": {"Pd1": -0.45, "Pd2": -0.61, "Pd3": -0.51, "Zn1": 0.49, "Zn2": 0.5, "Zn3": 0.4, "Zn4": 0.26, "Zn5": 0.36, "Zn6": 0.4}, "mean_basin_volumes_Å3": {"Pd": 17.0, "Pt": 19.0, "Zn": 11.8}}, "structure": {"cell": {"a": 7.183, "b": 4.426, "c": 9.506, "beta": 111.41}, "sites": [["Pd", "2e", 0.0828, 0.25, 0.2149], ["Pd", "2e", 0.296, 0.25, 0.0152], ["Pd", "2e", 0.6646, 0.25, 0.6246], ["Pt", "2e", 0.875, 0.25, 0.4199], ["Zn", "2e", 0.0708, 0.25, 0.7157], ["Zn", "2e", 0.2726, 0.25, 0.5136], ["Zn", "2e", 0.4842, 0.25, 0.322], ["Zn", "2e", 0.4996, 0.25, 0.8315], ["Zn", "2e", 0.6943, 0.25, 0.1313], ["Zn", "2e", 0.8917, 0.25, 0.9233]], "relaxed_in": "r²SCAN", "starting_structure": "a calculated one from the Alexandria database"}, "ground_state": {"method": "r²SCAN", "program": "our DFT code", "energy_above_hull_meV_per_atom": 48, "magnetic_order": "none"}, "run_times": {"this_property": ["Our DFT code, r²SCAN single point with Bader charges (20 atoms, 320 k-points): 35 s on 16 vCPUs (Intel Xeon)."]}}